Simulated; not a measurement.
{"formula": "RbNaMg2Br6", "space_group": "C2/c", "property": "Bader charges", "method": {"name": "r²SCAN+rVV10, with Bader's analysis of the density", "program": "our DFT code", "known_error": "In our tests on over 100 crystals, our DFT code's and VASP's mean charges of an element differed by 0.01 e in the median, and by about 0.3 e at most, in perchlorates, where our DFT code's match a calculation with all the electrons."}, "notes": ["A Bader charge is not an oxidation state: in a salt it's usually smaller, and in an alloy it also counts how the atoms share the space.", "Our own script averages the atoms' charges, and gives any maximum of the density on a bond between two like atoms of a non-metal or metalloid to those atoms.", "The remaining notes are on the crystal's structure and ground state.", "The gap of a halide in r²SCAN+rVV10 is typically 25 to 35% too narrow, by our tests."], "values": {"mean_charges_e": {"Rb": 0.85, "Na": 0.88, "Mg": 1.69, "Br": -0.85}, "mean_basin_volumes_Å3": {"Rb": 28.6, "Na": 10.2, "Mg": 6.6, "Br": 47.0}}, "structure": {"cell": {"a": 13.782, "b": 13.962, "c": 7.179, "beta": 97.31}, "sites": [["Rb", "4e", 0, 0.0963, 0.25], ["Na", "4e", 0, 0.7204, 0.25], ["Mg", "8f", 0.1933, 0.4165, 0.2847], ["Br", "8f", 0.118, 0.2819, 0.1041], ["Br", "8f", 0.127, 0.1049, 0.6804], ["Br", "8f", 0.142, 0.4274, 0.6141]], "relaxed_in": "r²SCAN+rVV10", "starting_structure": "a calculated one from the Alexandria database"}, "ground_state": {"method": "r²SCAN+rVV10", "program": "our DFT code", "energy_above_hull_meV_per_atom": 96, "magnetic_order": "none"}, "notes_on_the_results": {"notes": ["The basins leave out 3% of the cell, where the density is under 0.001 electrons per bohr³."]}, "run_times": {"this_property": ["Our DFT code, r²SCAN+rVV10 single point with Bader charges (20 atoms, 75 k-points): 19 s on 16 vCPUs (Intel Xeon)."]}}